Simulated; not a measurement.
{"formula": "C10H8BiCl3N2", "space_group": "P-1", "property": "refractive index and optical absorption", "method": {"name": "r²SCAN+rVV10 by independent particles, moved to HSE06's gap, without excitons, local fields, phonons or spin–orbit coupling", "program": "dft", "known_error": "In our tests on 54 crystals with direct gaps over 1.2 eV, it missed the refractive index measured below the gap by 3% on average, while Abbe numbers were about a quarter too high, and absorption near the edge was often only half the measured."}, "notes": ["Local fields would lower the index and the absorption most for light polarised perpendicular to its chains. If p, d or f levels of Bi form a band edge, spin–orbit coupling mixes them, which can brighten a weak or forbidden transition, though not one that parity forbids, and can shrink the spread between polarisations.", "The onsets share the error of HSE06's gap. In our tests on 150 semiconductors to which it gave 1 to 4 eV, HSE06 missed the measured gap by 0.3 eV on average, and was up to about 1 eV too narrow in ionic ones.", "Coordinates of k are in the reciprocal axes of the conventional cell."], "caution": "Some of these results are doubtful; see the notes after them.", "values": {"refractive_index_at_long_wavelengths": 1.9, "electronic_permittivity": 3.63, "refractive_index_at_589_nm": 1.97, "refractive_index_at_589_nm_by_polarisation": {"at 43° from c": 1.78, "at 44° from b": 2.05, "at 37° from a": 2.07}, "birefringence_at_long_wavelengths": 0.255, "birefringence_at_589_nm": 0.295, "abbe_number": 18, "onset_of_direct_absorption_at_1_per_μm_eV": 3.68, "onset_above_band_gap_eV": 0.22, "onset_of_direct_absorption_at_10_per_μm_eV": 4.33, "direct_absorption_at_589_nm_per_μm": 0, "efficiency_of_an_ideal_solar_cell_0.5_μm_thick_by_direct_absorption_percent": 0.6}, "structure": {"cell": {"a": 8.138, "b": 8.661, "c": 9.724, "alpha": 65.48, "beta": 87.13, "gamma": 87.79}, "sites": [["N", "2i", 0.1612, 0.1221, 0.2186], ["N", "2i", 0.2503, 0.3104, 0.7627], ["H", "2i", -0.0143, 0.2631, 0.2794], ["H", "2i", 0.0921, 0.4002, 0.8867], ["H", "2i", 0.1817, 0.4714, 0.2822], ["H", "2i", 0.2882, 0.6034, 0.8998], ["H", "2i", 0.3523, -0.0079, 0.1629], ["H", "2i", 0.3644, 0.5703, 0.3584], ["H", "2i", 0.4237, 0.2371, 0.6381], ["H", "2i", 0.434, 0.8151, 0.8355], ["Bi", "2i", 0.0373, 0.0974, 0.7629], ["C", "2i", 0.1151, 0.2536, 0.2508], ["C", "2i", 0.2142, 0.4122, 0.8332], ["C", "2i", 0.2267, 0.3686, 0.2539], ["C", "2i", 0.3205, 0.1007, 0.1881], ["C", "2i", 0.3251, 0.5257, 0.84], ["C", "2i", 0.3937, 0.3477, 0.2229], ["C", "2i", 0.3995, 0.3199, 0.6957], ["C", "2i", 0.4392, 0.2103, 0.1882], ["C", "2i", 0.4822, 0.5353, 0.772], ["C", "2i", 0.4824, 0.5709, 0.3018], ["Cl", "2i", 0.1221, 0.6871, 0.4583], ["Cl", "2i", 0.1769, 0.8241, 0.0242], ["Cl", "2i", 0.235, 0.0039, 0.6001]], "relaxed_in": "r²SCAN+rVV10", "starting_structure": "a measured one from the Crystallography Open Database"}, "ground_state": {"method": "r²SCAN+rVV10", "program": "dft", "energy_above_hull_meV_per_atom": 218, "magnetic_order": "none"}, "notes_on_the_results": {"notes": ["Every transition is moved up by 0.76 eV, which makes the least direct gap 3.48 eV, as in HSE06. The band gap in HSE06 is 3.46 eV, and without phonons nothing is absorbed between the two.", "The transition across r²SCAN+rVV10's least direct gap, at the zone-boundary point k = (0.5, 0.5, 0), is forbidden or nearly so: its Kane energy 2|p|²/m is under 0.01 eV. The first transition at that point whose mean Kane energy is 1 eV or more lies 1.09 eV higher.", "Some polarisation reaches 1 per μm at 3.61 eV, but from 3.97 to 4.15 eV none does, and only at 4.32 eV do they all. The first polarisation lies at 38° from a and the last at 40° from c, 38° apart. In between, the strongest absorption falls back to 0.00 per μm, at 4.05 eV.", "Up to 10 eV, the mean ε₂, smoothed, has peaks of 4.0 at 4.6 eV, 3.1 at 5.4 eV, 5.3 at 6.2 eV and 5.1 at 6.8 eV.", "Spin–orbit coupling, which is left out, narrows the least direct gap by 0.07 eV, and may move the onsets by as much.", "A weaker band lies below the main absorption, and the onset at 1 per μm may be either's.", "The remaining notes are on the crystal's structure and ground state.", "Spin–orbit coupling narrows the gap in r²SCAN+rVV10 little, if at all. In our tests on such compounds of Pb, Bi or Po, that gap was typically 20 to 30% narrower than HSE06's, which may itself be too wide."]}, "run_times": {"this_property": ["HSE06 single point with band energies (48 atoms, 18 k-points, bands at 6 k-points): 33 s on 32 vCPUs (AMD EPYC).", "r²SCAN+rVV10 single point with independent-particle optics, 2 runs (48 atoms, 36 k-points): 45 s (1 k-point for the optics, 73 empty bands) and 19 min (136 empty bands) on 16 vCPUs.", "Together these used 5.5 vCPU-hours."]}}